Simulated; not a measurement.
{"subject": "Segregation of Mo in place of Al to the Σ5 (310)[001] symmetric tilt boundary of NiAl (CsCl type)", "series": ["Guests in place of Al at the Σ5 (310)[001] symmetric tilt boundary of NiAl (CsCl type), in which the guest changes", "Mo in place of Al at the grain boundaries of NiAl (CsCl type), in which the boundary changes"], "method": "Plane-wave PAW r²SCAN, at a cutoff of 480 eV, with no spin–orbit coupling, zero-point energy or entropy. The periodic cell has 168 sites and one guest for every 0.78 nm² of the boundary, 8.6 Å from its images. Its size is fixed, and its second boundary, whose atoms are held, is 13.1 Å away. The learned potential PET-MAD proposed forms at the boundary from 34 starts. r²SCAN relaxed 4 of those forms, mostly the likeliest to be lowest. The perfect crystal, in a cell of 128 sites, was searched likewise. Throughout, the perfect crystal included, the guest replaces one Al atom. It may prefer another sort of site, which isn't compared here. A guest beside a vacancy wasn't tried, and a large one may lie lower there. Relaxations ran to 0.015 eV/Å, looser than the program's default, on 5 k-points with a Gaussian smearing of 0.25 eV. Each energy is a single point on 28 k-points, at a smearing of 0.15 eV, with a search for lower electronic states, extrapolated to no smearing. In those the program solves a few k-points and interpolates to the rest, which isn't its default, and the search's trials take a coarser mesh. The other cells' meshes are about as dense. The other methods are such single points on r²SCAN's lowest structures, scaled to their own volume of NiAl: PBEsol (360 eV, lengths × 0.9993) and RPBE (360 eV, lengths × 1.0186). Neighbours are an element's atoms up to 1.25 times as far as its nearest. A Bader charge is left out where the program warned that the basins are ill-defined. A segregation energy is a form's energy less that of the guest's lowest form in the perfect crystal, so a negative one means that the boundary binds it. Whether the guest would dissolve or precipitate isn't tested.", "known_errors": "In our tests on 6 cases in conducting compounds, twice the area moved the lowest segregation energy by 0.03 eV on average (3% of the mean size, and at most 0.05 eV), and the change in the work of separation by 0.02 eV on average (2% of the mean size, and at most 0.03 eV). Harder searches on other potentials found a form over 0.05 eV lower, in the bulk or at the boundary, in 1 of 20 random cases, and on the faces in 1 of 20. The wider cells were of NiAl, RuAl and TiN, the searches were in those, ZrN and TaN, and neither had a silicide or an antisite.", "lab_check": "Too few measurements could be compared to pass or fail our segregation energies in conducting compounds. Against the only one, a loosely measured free energy in NiAl, r²SCAN bound the guest too strongly, by 438% of the measured size.", "clean_boundary": {"method": "r²SCAN", "crystal": "CsCl type", "sigma": 5, "disorientation_deg": 36.87, "energy_J_m2": 1.22, "excess_volume_A": 0.39, "work_of_separation_J_m2": 3.52, "roomiest_hole_radius_A": 2.18, "roomiest_hole_radius_in_the_bulk_A": 1.6, "repeat_in_coincidence_cells": 1, "found_by": "A search of 664 trials on interatomic potentials, ranked by the learned PET-MAD, varied the grains' slide, the boundary's number of atoms and its repeat, at the crystal's composition. r²SCAN relaxed the lowest candidates, and this is the lowest of those that ended soundly, or the simplest that ties with it."}, "in_the_perfect_crystal": [{"form": "in place of Al", "r²SCAN": {"site_without_the_guest": {"neighbours": "8 Ni at a mean 2.48 Å and 6 Al at a mean 2.86 Å", "Voronoi_volume_A3": 11.7}, "guest_to_neighbours_A": {"Ni": [2.49, 2.5, 2.5, 2.5, 2.5, 2.5, 2.5, 2.5], "Al": [2.88, 2.88, 2.88, 2.88, 2.88, 2.88]}, "guest_Voronoi_volume_A3": 12.0, "largest_move_of_the_host_A": 0.02, "guest_Bader_charge_e": 0.45, "guest_Hirshfeld_moment_muB": 0.33}, "PBEsol": {"guest_Hirshfeld_moment_muB": 0.0}, "RPBE": {"guest_Hirshfeld_moment_muB": 0.0}}], "at_the_boundary": [{"form": "in place of Al, on the plane (the roomiest site)", "such_places_per_nm2": 3.86, "r²SCAN": {"site_without_the_guest": {"neighbours": "8 Ni at a mean 2.59 Å and 6 Al at a mean 2.96 Å", "Voronoi_volume_A3": 13.8}, "guest_to_neighbours_A": {"Ni": [2.6, 2.61, 2.61, 2.61, 2.67, 2.67, 2.67, 2.67], "Al": [2.77, 2.77, 2.86, 2.86, 3.11, 3.12]}, "guest_Voronoi_volume_A3": 14.0, "largest_move_of_the_host_A": 0.07, "guest_Hirshfeld_moment_muB": 0.0, "segregation_energy_eV": -0.45}, "PBEsol": {"guest_Hirshfeld_moment_muB": 0.0}, "RPBE": {"guest_Hirshfeld_moment_muB": 0.0}}, {"form": "in place of Al, 1.9 Å from the plane", "such_places_per_nm2": 7.71, "r²SCAN": {"site_without_the_guest": {"neighbours": "8 Ni at a mean 2.51 Å and 5 Al at a mean 2.89 Å", "Voronoi_volume_A3": 12.5}, "guest_to_neighbours_A": {"Ni": [2.43, 2.43, 2.55, 2.55, 2.55, 2.55, 2.6, 2.6], "Al": [2.81, 2.87, 2.87, 2.94, 3.12]}, "guest_Voronoi_volume_A3": 12.9, "largest_move_of_the_host_A": 0.08, "guest_Hirshfeld_moment_muB": 0.0, "segregation_energy_eV": -0.44}}, {"form": "in place of Al, 2.9 Å from the plane (the tightest site)", "such_places_per_nm2": 7.71, "r²SCAN": {"site_without_the_guest": {"neighbours": "8 Ni at a mean 2.45 Å and 6 Al at a mean 2.90 Å", "Voronoi_volume_A3": 11.5}, "guest_to_neighbours_A": {"Ni": [2.42, 2.42, 2.46, 2.46, 2.49, 2.49, 2.54, 2.54], "Al": [2.88, 2.89, 2.89, 2.91, 2.93, 3.0]}, "guest_Voronoi_volume_A3": 11.9, "largest_move_of_the_host_A": 0.1, "guest_Hirshfeld_moment_muB": 0.0, "segregation_energy_eV": -0.21}}, {"form": "in place of Al, 1.3 Å from the plane", "such_places_per_nm2": 7.71, "r²SCAN": {"site_without_the_guest": {"neighbours": "6 Ni at a mean 2.48 Å and 6 Al at a mean 2.79 Å", "Voronoi_volume_A3": 12.9}, "guest_to_neighbours_A": {"Ni": [2.47, 2.47, 2.54, 2.54, 2.65, 2.65], "Al": [2.48, 2.84, 2.84, 2.86, 2.86, 2.88]}, "guest_Voronoi_volume_A3": 13.7, "largest_move_of_the_host_A": 0.11, "guest_Hirshfeld_moment_muB": 0.0, "segregation_energy_eV": -0.05}}], "lowest_form": {"segregation_energy_eV": {"r²SCAN": -0.45, "PBEsol": -0.39, "RPBE": -0.36}, "agreement": "The methods agree on the sign. In r²SCAN, PBEsol and RPBE the boundary binds the guest. They span 0.09 eV, or 20% of the largest."}, "cohesion": {"method": "The cell is parted at the weakest cut that was found for the clean boundary (others may be as weak) by 13 Å of vacuum, with a dipole correction, and relaxed. The change in the work of separation is the guest's energy on the faces less that in its lowest form at the boundary (Rice and Wang's measure), so a positive one strengthens it and a negative one embrittles it. This is ideal brittle parting, with no plasticity, and it matters only as far as the guest gathers there. r²SCAN relaxed 6 of the potential's forms on the faces.", "lab_check": "Too few measurements could be compared to pass or fail our changes to cohesion in conducting compounds. r²SCAN had the right sign for 0 of 2 guests that mechanical tests find to strengthen NiAl's boundaries, or for 2 of 2 with the guest left where the cut finds it. No other compound was checked.", "doubts": ["Some of these results are doubtful; see the notes after them."], "with_the_guest_in_its_lowest_form_on_or_just_under_either_face": {"form": "in place of Al, 1.7 Å beneath the outermost plane of a face that ends in Al and Ni", "r²SCAN": {"site_without_the_guest": {"neighbours": "8 Ni at a mean 2.45 Å and 5 Al at a mean 2.84 Å", "Voronoi_volume_A3": 11.6}, "guest_to_neighbours_A": {"Ni": [2.35, 2.35, 2.45, 2.45, 2.54, 2.54, 2.58, 2.58], "Al": [2.82, 2.87, 2.87, 2.92, 2.95]}, "guest_Voronoi_volume_A3": 12.0, "largest_move_of_the_host_A": 0.13, "guest_Bader_charge_e": 0.52, "guest_Hirshfeld_moment_muB": 0.0, "change_in_work_function_eV": 0.0, "segregation_energy_eV": -0.29}, "PBEsol": {"guest_Hirshfeld_moment_muB": 0.0}, "RPBE": {"guest_Hirshfeld_moment_muB": 0.0}, "change_in_work_of_separation_eV_per_guest": {"r²SCAN": 0.16, "PBEsol": 0.16, "RPBE": 0.15}, "at_this_coverage": {"r²SCAN": {"J_m2": 0.03, "percent_of_the_clean_work": 0.9}}, "agreement": "The methods agree on the sign. In r²SCAN, PBEsol and RPBE it raises the work of separation of the boundary. They span 0.01 eV, or 6% of the largest."}, "with_the_guest_left_where_that_cut_finds_it": {"form": "in place of Al, 1.5 Å beneath the outermost plane of a face that ends in Ni, though open to the vacuum", "r²SCAN": {"site_without_the_guest": {"neighbours": "6 Ni at a mean 2.45 Å and 5 Al at a mean 2.89 Å"}, "guest_to_neighbours_A": {"Ni": [2.42, 2.42, 2.54, 2.54, 2.6, 2.6], "Al": [2.87, 2.87, 2.87, 2.9, 3.02]}, "largest_move_of_the_host_A": 0.12, "guest_Bader_charge_e": 0.37, "guest_Hirshfeld_moment_muB": 1.25, "change_in_work_function_eV": 0.02, "segregation_energy_eV": -0.21}, "PBEsol": {"guest_Hirshfeld_moment_muB": 0.0}, "RPBE": {"guest_Hirshfeld_moment_muB": 0.49}, "change_in_work_of_separation_eV_per_guest": {"r²SCAN": 0.24, "PBEsol": 0.34, "RPBE": 0.32}, "at_this_coverage": {"r²SCAN": {"J_m2": 0.05, "percent_of_the_clean_work": 1.4}}, "agreement": "The methods agree on the sign. In r²SCAN, PBEsol and RPBE it raises the work of this parting, which isn't the easiest. They span 0.10 eV, or 29% of the largest."}, "notes_on_the_results": {"doubts": ["In r²SCAN, on the faces, the cell without the guest is magnetic, which may be an artefact."]}}, "structure": {"about": "The lowest form at the boundary, relaxed in r²SCAN, in Å, from the guest outwards. The boundary is normal to z.", "cell": [[8.591, 0.0, 0.0], [0.0, 9.056, 0.0], [0.0, 0.0, 26.144]], "atoms": "Mo 0.00 0.00 0.00; Ni 1.48 0.65 -2.04; Ni -1.48 0.65 -2.04; Ni -1.48 0.65 2.05; Ni 1.48 0.65 2.05; Ni 1.41 -1.93 -1.19; Ni -1.42 -1.93 -1.18; Ni -1.42 -1.93 1.19; Ni 1.42 -1.93 1.19; Al 0.00 2.47 -1.25; Al 0.00 2.47 1.25; Al -2.85 -0.16 0.00; Al 2.85 -0.16 0.00; Al 0.00 -1.09 -2.92; Al 0.00 -1.09 2.92; Al 2.86 2.53 -1.28; Al -2.86 2.53 1.28; Al -2.86 2.53 -1.28; Al 2.86 2.53 1.28; Al 0.00 1.62 -3.85; Al 0.00 1.62 3.86; Al 0.00 -3.82 -1.84; Al 0.00 -3.82 1.84; Al 2.87 -1.11 -2.93; Al -2.87 -1.11 -2.93; Al -2.87 -1.11 2.93; Al 2.87 -1.11 2.93; Ni 1.45 4.25 0.00; Ni -1.45 4.25 0.00; Ni 1.42 3.48 -2.95; Ni -1.42 3.48 -2.95; Ni -1.41 3.48 2.96; Ni 1.42 3.48 2.96; Ni -4.29 0.68 2.02; Ni 4.30 0.68 -2.02; Ni 4.29 -1.95 -1.18; Ni -4.29 -1.95 1.18; Ni 1.44 -0.20 -4.73; Ni -1.44 -0.20 -4.73; Ni 1.44 -0.20 4.73; Ni -1.44 -0.20 4.73; Ni 1.43 -2.94 -3.74; Ni -1.43 -2.94 -3.74; Ni -1.43 -2.94 3.74; Ni 1.43 -2.94 3.74; Al 2.87 1.63 -3.87; Al -2.87 1.63 -3.87; Al 2.87 1.63 3.87; Al -2.87 1.63 3.87; Al 2.86 -3.81 -1.86; Al -2.86 -3.81 1.86; Al -2.86 -3.81 -1.86; Al 2.86 -3.81 1.86; Al 0.00 -2.02 -5.59; Al 0.00 -2.02 5.59; Ni -4.30 4.22 0.00; Ni 4.29 3.48 -2.96; Ni 4.30 3.48 2.97; Ni 1.43 2.54 -5.69; Ni -1.43 2.54 -5.69; Ni 1.43 2.54 5.69; Ni -1.43 2.54 5.69; Ni 4.29 -0.20 -4.75; Ni 4.30 -0.20 4.75; Ni 4.29 -2.94 -3.74; Ni -4.29 -2.94 3.74; Al 0.00 4.35 -4.74; Al 0.00 4.35 4.74; Al 0.00 0.71 -6.54; Al 0.00 0.71 6.54; Al 2.86 -2.03 -5.60; Al -2.87 -2.03 -5.60; Al 2.86 -2.03 5.60; Al -2.86 -2.03 5.60; Al 2.86 4.35 -4.74; Al -2.86 4.35 -4.74; Al -2.86 4.35 4.74; Al 2.86 4.35 4.74; Al 2.86 0.72 -6.54; Al -2.86 0.72 -6.54; Al 2.86 0.72 6.55; Al -2.86 0.72 6.55; Ni 4.29 2.55 -5.68; Ni 4.29 2.55 5.68; Ni 1.43 -1.12 -7.40; Ni -1.43 -1.12 -7.40; Ni 1.43 -1.12 7.40; Ni -1.43 -1.12 7.40; Ni 1.43 -3.81 -6.54; Ni -1.43 -3.81 -6.54; Ni 1.43 -3.81 6.54; Ni -1.43 -3.81 6.54; Al 0.00 3.45 -7.49; Al 0.00 3.45 7.49; Ni 4.29 -1.12 -7.40; Ni 1.43 1.63 -8.35; Ni 4.29 -1.12 7.40; Ni -1.43 1.63 -8.35; Ni 1.43 1.63 8.35; Ni -1.43 1.63 8.35; Ni 4.29 -3.82 -6.54; Ni 4.29 -3.82 6.54; Al 2.86 3.45 -7.48; Al -2.86 3.45 -7.49; Al 2.86 3.45 7.49; Al -2.86 3.45 7.49; Al 0.00 -2.92 -8.33; Al 0.00 -2.92 8.34; Al 0.00 -0.19 -9.22; Al 0.00 -0.19 9.22; Al 2.86 -2.92 -8.34; Al 2.86 -2.92 8.34; Al -2.87 -2.92 8.34; Al -2.87 -2.92 -8.34; Ni 4.29 1.63 -8.35; Ni 4.29 1.63 8.35; Al 2.86 -0.19 -9.22; Al 2.86 -0.19 9.22; Al -2.87 -0.19 -9.22; Al -2.87 -0.19 9.22; Ni 1.43 4.36 -9.34; Ni 1.43 4.36 9.34; Ni -1.43 4.36 9.34; Ni -1.43 4.36 -9.34; Ni 1.43 -2.04 10.10; Ni 1.43 -2.04 -10.10; Ni -1.43 -2.04 10.10; Ni -1.44 -2.04 -10.10; Al 0.00 2.53 -10.16; Al 0.00 2.53 10.16; Al 2.86 2.53 -10.16; Al 2.86 2.53 10.16; Al -2.87 2.53 -10.16; Al -2.87 2.53 10.16; Ni 4.29 4.36 -9.34; Ni 4.29 4.36 9.34; Ni 4.29 -2.04 10.11; Ni 4.29 -2.04 -10.11; Ni 1.43 0.76 -11.07; Ni 1.43 0.76 11.07; Ni -1.43 0.76 -11.07; Ni -1.43 0.76 11.07; Al 0.00 -3.81 -11.22; Al 0.00 -3.81 11.22; Al 0.00 -1.10 -11.80; Al 0.00 -1.10 11.80; Ni 4.29 0.76 -11.06; Ni 4.29 0.76 11.06; Al 2.86 -3.81 -11.22; Al 2.86 -3.81 11.22; Al 2.86 -1.10 -11.80; Al 2.86 -1.10 11.80; Al -2.87 -3.81 -11.22; Al -2.87 -3.81 11.22; Al -2.87 -1.10 -11.80; Al -2.87 -1.10 11.80; Ni 1.43 3.39 -11.89; Ni 1.43 3.39 11.89; Ni -1.43 3.39 -11.89; Ni -1.43 3.39 11.89; Ni 4.29 3.39 -11.89; Ni 4.29 3.39 11.89; Al 0.00 1.58 -13.07; Ni 1.43 -2.80 -13.07; Ni -1.43 -2.80 -13.07; Al 2.86 1.58 -13.07; Al -2.87 1.58 -13.07; Ni 4.29 -2.80 -13.07"}, "run_times": ["relaxations with the learned potential PET-MAD, which propose the guest's sites, 3 runs (128 to 168 atoms): 33 to 227 s each on 16 vCPUs (AMD EPYC, Intel Xeon).", "r²SCAN relaxation, 8 runs (128 to 168 atoms): 86 to 428 s each on 8 vCPUs (AMD EPYC, Intel Xeon).", "r²SCAN single point, with a search for lower electronic states, in the DFT code, 7 runs (128 to 168 atoms): 30 to 110 s each on one H200.", "PBEsol stresses of the perfect crystal, for its lattice, in the DFT code (2 atoms): 5 s on 16 vCPUs (AMD EPYC).", "PBEsol single point, with a search for lower electronic states, in the DFT code, 6 runs (128 to 168 atoms): 17 to 35 s each on one H200.", "PBEsol single point, with a search for lower electronic states, in the DFT code (128 atoms): 56 s on 16 vCPUs (AMD EPYC).", "RPBE stresses of the perfect crystal, for its lattice, in the DFT code (2 atoms): 7 s on 16 vCPUs (AMD EPYC).", "RPBE single point, with a search for lower electronic states, in the DFT code, 6 runs (128 to 168 atoms): 21 to 41 s each on one H200.", "RPBE single point, with a search for lower electronic states, in the DFT code (128 atoms): 88 s on 16 vCPUs (AMD EPYC).", "r²SCAN single point, with a search for lower electronic states, in the DFT code, 3 runs (168 atoms): 51 to 107 s each on one H100.", "r²SCAN relaxation, 8 runs (168 atoms): 24 to 37 s each on one H200."]}